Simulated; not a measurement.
{"formula": "Tm2CdS4", "space_group": "Fd-3m", "property": "the band gap in LAK, TASK, mTASK or HLE17, semilocal stand-ins for a hybrid", "method": {"name": "a meta-GGA made for gaps, starting from the crystal as relaxed in r²SCAN", "program": "VASP 6.6.1", "settings": {"functional": "LAK"}, "run_in": "LAK", "in_general": "Each meta-GGA is self-consistent on the ground state's structure and magnetic order, without spin–orbit coupling. Against measured gaps, our mean signed errors for s–p semiconductors and for insulators over 4.5 eV were: TASK +0.1 and −0.5 eV, mTASK +0.4 and +0.5, LAK −0.2 and −2.4, HLE17 −0.3 and −1.7, and r²SCAN −0.6 and −2.5. All were low for oxides with empty d shells, and TASK averaged −0.7 in oxides and fluorides. VASP gives the levels, and our own scripts find the band edges. Any check in GPAW calls Libxc through a wrapper of our own for LAK and HLE17, and makes some of its PAW files afresh.", "caveats": ["Our PAW files hold the 4f electrons of Tm in the core, as those of a trivalent ion, so its 4f moments and levels are left out unless a method treats that shell by name."]}, "structure": {"origin_choice": 2, "cell": {"a": 11.113}, "sites": [["Tm", "16c", 0, 0, 0], ["Cd", "8b", 0.375, 0.375, 0.375], ["S", "32e", 0.2422, 0.2422, 0.2422]], "relaxed_in": "r²SCAN", "starting_structure": "a calculated one from the Materials Project"}, "values": {"band_gap_in_LAK_in_eV": 1.98, "excess_of_the_least_direct_gap_over_the_band_gap_in_LAK_in_eV": 0}, "notes_on_the_results": {"notes": ["Band gap in LAK, by VASP, on the structure that r²SCAN gave: 1.98 eV, direct, at Γ.", "Band gap in r²SCAN itself, by our DFT code in the ground state: 1.61 eV, direct, at Γ."]}, "run_times": {"this_calculation": ["VASP, LAK ground state and band-edge search (14 atoms, 3×3×3 k-mesh): 3.7 min on 16 vCPUs (AMD EPYC)."]}}